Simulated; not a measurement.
{"formula": "Ni3Te2", "space_group": "Ibam", "property": "electric field gradients and quadrupole couplings", "method": {"name": "r²SCAN", "program": "our DFT code", "known_error": "In our tests on 74 crystals, 83 quadrupole couplings of various elements lay typically 10% from the measured ones, and within 25% four times in five, though small ones can be far off."}, "notes": ["The gradients are for atoms at rest. Vzz is the tensor's principal value of largest size. A coupling is the size of eQVzz/h, for the isotope's tabulated quadrupole moment Q (Stone, IAEA, INDC(NDS)-0833, 2021). A site's number counts its element's sites in the structure's order.", "Spin–orbit coupling is left out, which can move the gradients at and beside Te. In our tests it moved some heavy elements' by next to nothing, and Bi's in Bi₂Se₃ by over half."], "caution": "Some of these results are doubtful; see the notes after them.", "values": {"sites": {"Ni1": {"Vzz_1e21_V_per_m2": -2.89, "asymmetry": 0.51, "Vzz_axis": "along c (towards a neighbouring Ni)", "isotope": "61Ni", "quadrupole_coupling_size_MHz": 11.3, "highest_NQR_line_MHz": 5.9}, "Ni2": {"Vzz_1e21_V_per_m2": -1.6, "asymmetry": 0.48, "Vzz_axis": "along a (towards a neighbouring Te)", "isotope": "61Ni", "quadrupole_coupling_size_MHz": 6.26, "highest_NQR_line_MHz": 3.25}, "Te": {"Vzz_1e21_V_per_m2": -6.72, "asymmetry": 0.7}}}, "structure": {"cell": {"a": 6.017, "b": 10.409, "c": 5.261}, "sites": [["Ni", "4a", 0, 0, 0.25], ["Ni", "8j", 0.1704, 0.3902, 0], ["Te", "8j", 0.2416, 0.642, 0]], "relaxed_in": "r²SCAN", "starting_structure": "a calculated one from the Alexandria database"}, "ground_state": {"method": "r²SCAN", "program": "our DFT code", "energy_above_hull_meV_per_atom": 67, "magnetic_order": "none"}, "notes_on_the_results": {"notes": ["By Löwdin's projections, Ni1's d orbitals hold 8.97 electrons, and dxy + dx²−y² − (dxz + dyz)/2 − dz² is −0.05, with z along the axis of Vzz; Ni2's d orbitals hold 8.98 electrons, and dxy + dx²−y² − (dxz + dyz)/2 − dz² is −0.01, with z along the axis of Vzz. These counts move charge from anions to cations, so they compare only between sites with like neighbours, and to about 0.03 electron. A positive imbalance makes Vzz more positive, but uneven p orbitals, which aren't counted, often outweigh it.", "The gradient at Ni1 and Ni2 is less sure than the known error says. In our repeats of gradients over 0.3 × 10²¹ V/m² that passed our other checks, our DFT code's and VASP's sizes differed by over a quarter at 17 of 48 sites of Ni and 12 of 44 of Ir, against 4% of all others.", "At Te, a coarser mesh of k-points may change the gradient by up to a quarter, or by 0.04 × 10²¹ V/m² where it is small.", "The remaining notes are on the crystal's structure and ground state.", "The crystal lies 67 meV per atom above another structure of this formula, one built by analogy with a form of Ni₃Se₂, in space group R32.", "Another structure of this formula, a measured one (COD 1533591) in space group P2_1/m, lies 53 meV per atom below the crystal."]}, "run_times": {"this_property": ["Our DFT code, r²SCAN single point with electric field gradients, 2 runs (10 atoms): 9 s (1,152 k-points) and 38 s (2,560 k-points) on 16 vCPUs.", "Our DFT code, r²SCAN single point (10 atoms, 600 k-points): 1.7 min on 4 vCPUs (Intel Xeon).", "Together these used 19 vCPU-minutes."]}}